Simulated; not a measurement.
{"formula": "Zr6In5Al", "space_group": "Immm", "property": "electric field gradients and quadrupole couplings", "method": {"name": "r²SCAN", "program": "dft", "known_error": "In our tests on 74 crystals, 83 quadrupole couplings of various elements lay typically 10% from the measured ones, and within 25% four times in five, though small ones can be far off."}, "notes": ["The gradients are for atoms at rest. Vzz is the tensor's principal value of largest size. A coupling is the size of eQVzz/h, for the isotope's tabulated quadrupole moment Q (Stone, IAEA, INDC(NDS)-0833, 2021). A site's number counts its element's sites in the structure's order.", "Spin–orbit coupling is left out, which can move the gradients at and beside In. In our tests it moved some heavy elements' by next to nothing, and Bi's in Bi₂Se₃ by over half."], "structure": {"cell": {"a": 4.422, "b": 8.807, "c": 13.247}, "sites": [["Zr", "4g", 0, 0.2635, 0], ["Zr", "8l", 0, 0.2438, 0.3347], ["In", "2b", 0, 0.5, 0.5], ["In", "4i", 0, 0, 0.1627], ["In", "4j", 0.5, 0, 0.3322], ["Al", "2c", 0.5, 0.5, 0]], "relaxed_in": "r²SCAN", "starting_structure": "a calculated one from the Alexandria database"}, "values": {"sites": {"Zr1": {"Vzz_1e21_V_per_m2": 4.7, "asymmetry": 0.04, "isotope": "91Zr", "quadrupole_coupling_size_MHz": 20.0, "highest_NQR_line_MHz": 6.0}, "Zr2": {"Vzz_1e21_V_per_m2": 5.01, "asymmetry": 0.03, "isotope": "91Zr", "quadrupole_coupling_size_MHz": 21.3, "highest_NQR_line_MHz": 6.4}, "In1": {"Vzz_1e21_V_per_m2": -14.6, "asymmetry": 0.23, "isotope": "115In", "quadrupole_coupling_size_MHz": 272, "highest_NQR_line_MHz": 45.2}, "In2": {"Vzz_1e21_V_per_m2": -14.8, "asymmetry": 0.02, "isotope": "115In", "quadrupole_coupling_size_MHz": 277, "highest_NQR_line_MHz": 46.1}, "In3": {"Vzz_1e21_V_per_m2": -14.6, "asymmetry": 0.09, "isotope": "115In", "quadrupole_coupling_size_MHz": 273, "highest_NQR_line_MHz": 45.5}, "Al": {"Vzz_1e21_V_per_m2": -3.03, "asymmetry": 0.11, "Vzz_axis": "along b", "isotope": "27Al", "quadrupole_coupling_size_MHz": 10.7, "highest_NQR_line_MHz": 3.21}}}, "ground_state": {"method": "r²SCAN", "program": "dft", "energy_above_hull_meV_per_atom": 16, "magnetic_order": "none"}, "notes_on_the_results": {"notes": ["By Löwdin's projections, Al's p orbital along the axis of Vzz holds 0.94 electrons, and the two across it 0.71 each on average. These counts move charge from anions to cations, so they compare only between sites with like neighbours, and to about 0.03 electron. They can explain a change of tens of percent in a gradient, but no smaller one.", "At Zr1, Zr2, In1, In2 and In3, a coarser mesh of k-points may change the gradient by up to a quarter, or by 0.04 × 10²¹ V/m² where it is small."]}, "run_times": {"this_property": ["r²SCAN single point with electric field gradients, 2 runs (12 atoms): 5 s (400 k-points) and 16 s (768 k-points) on 16 vCPUs (AMD EPYC).", "r²SCAN single point (12 atoms, 400 k-points): 10 s on 16 vCPUs (AMD EPYC).", "Together these used 8.3 vCPU-minutes."]}}